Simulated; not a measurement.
{"formula": "Bi(HSeO3)(SeO3)", "space_group": "Cc", "property": "refractive index and optical absorption", "method": {"name": "r²SCAN+rVV10 by independent particles, moved to HSE06's gap, without excitons, local fields, phonons or spin–orbit coupling", "program": "dft", "known_error": "In our tests on 54 crystals with direct gaps over 1.2 eV, it missed the refractive index measured below the gap by 3% on average, while Abbe numbers were about a quarter too high, and absorption near the edge was often only half the measured."}, "notes": ["Local fields would lower the index and the absorption most for light polarised perpendicular to its layers. In our tests on four layered semiconductors, that index less the one within the layers was 0.2 to 0.6 too high, so a large birefringence may be half the real one, and a small one many times too small or of the wrong sign. If p, d or f levels of Bi form a band edge, spin–orbit coupling mixes them, which can brighten a weak or forbidden transition, though not one that parity forbids.", "The onsets share the error of HSE06's gap. In our tests on 56 compounds of Tl, Pb or Bi, HSE06 without spin–orbit coupling missed the measured gap by 0.5 eV on average, and was usually too wide.", "Coordinates of k are in the reciprocal axes of the conventional cell.", "The remaining notes are on the crystal's structure and ground state.", "Without spin–orbit coupling, a wide gap in r²SCAN+rVV10 of an oxide of Bi is typically within about 10% of the measured edge of absorption.", "With spin–orbit coupling a gap in r²SCAN+rVV10 is usually too narrow, so it needn't be nearer the real one than the gap without."], "caution": "Some of these results are doubtful; see the notes after them.", "structure": {"cell": {"a": 5.483, "b": 7.547, "c": 13.939, "beta": 89.24}, "sites": [["Bi", "4a", 0, 0.1936, 0], ["H", "4a", -0.0843, 0.1082, 0.7994], ["Se", "4a", 0.456, 0.0667, 0.1404], ["Se", "4a", 0.478, 0.3081, 0.822], ["O", "4a", 0.2599, 0.2468, 0.3576], ["O", "4a", 0.2215, 0.3257, 0.6235], ["O", "4a", 0.3267, 0.3543, 0.9256], ["O", "4a", 0.2435, 0.2313, 0.1299], ["O", "4a", 0.4093, -0.0261, 0.0276], ["O", "4a", 0.5592, 0.5278, 0.789]], "relaxed_in": "r²SCAN+rVV10", "starting_structure": "a calculated one from the Materials Project"}, "values": {"refractive_index_at_long_wavelengths": 1.97, "electronic_permittivity": 3.87, "refractive_index_at_589_nm": 2.01, "refractive_index_at_589_nm_by_polarisation": {"at 9° from c": 1.97, "along b": 1.97, "nearly perpendicular to the bc plane": 2.1}, "birefringence_at_long_wavelengths": 0.12, "birefringence_at_589_nm": 0.132, "abbe_number": 29, "onset_of_direct_absorption_at_1_per_μm_eV": 5.04, "onset_above_band_gap_eV": 0.16, "onset_of_direct_absorption_at_10_per_μm_eV": 5.3, "direct_absorption_at_589_nm_per_μm": 0, "efficiency_of_an_ideal_solar_cell_0.5_μm_thick_by_direct_absorption_percent": 0.0}, "ground_state": {"method": "r²SCAN+rVV10", "program": "dft", "energy_above_hull_meV_per_atom": 27, "magnetic_order": "none"}, "notes_on_the_results": {"notes": ["Every transition is moved up by 0.88 eV, which makes the least direct gap 4.99 eV, as in HSE06. The band gap in HSE06 is 4.88 eV, and without phonons nothing is absorbed between the two.", "The transition across r²SCAN+rVV10's least direct gap, at a point near k = (0.25, 0.63, 0.18), is weak: its Kane energy 2|p|²/m is 0.07 eV, as a mean over polarisations. The first transition at that point whose mean Kane energy is 1 eV or more lies 1.26 eV higher.", "The polarisations' onsets lie close together: their spread, from where one reaches 1 per μm to where all do, is 0.07 eV.", "Up to 12 eV, the mean ε₂, smoothed, has peaks of 5.4 at 6.5 eV and 3.2 at 10.2 eV.", "Spin–orbit coupling, which is left out, narrows the least direct gap by 0.75 eV, and may move the onsets by as much.", "The remaining notes are on the crystal's structure and ground state.", "The crystal's relaxation moved far from the starting structure."]}, "run_times": {"this_property": ["HSE06 single point with band energies (20 atoms, 30 k-points, bands at 4 k-points): 15 min on 16 vCPUs (Intel Xeon).", "r²SCAN+rVV10 single point with independent-particle optics, 2 runs (20 atoms, 50 k-points): 71 s (1 k-point for the optics, 36 empty bands) and 13 min (62 empty bands) on 4 vCPUs (Intel Xeon).", "Together these used 4.9 vCPU-hours."]}}